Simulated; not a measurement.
{"formula": "C16H18N2O9", "space_group": "P1", "property": "orbital make-up of the electronic states", "method": {"name": "r²SCAN+rVV10, with Löwdin's projections of the states", "program": "our DFT code", "known_error": "In our tests on 61 crystals, our DFT code and VASP agreed within 0.05 eV on a centre and 1 point on a share nine times in ten, but another choice of orbitals often changes a share by 10 to 60% of itself, and typically moves a centre by 0.1 eV, or by 0.3 for an early metal's d and 0.7 for a metal's p."}, "notes": ["Our DFT code projects the states on free atoms' orbitals, made orthogonal by Löwdin's method, and our own script averages over energy, so counts and shares are approximate.", "A shell's centre is the mean energy of the middle 80% of its filled states, over all its element's atoms, and its marks are the means around their 10% and 90% points. Its count includes its share of the bonds, so a formally empty shell has one too.", "Energies are from the valence-band top, and states are counted down to −12 eV. A shell may have gaps between its marks, so its centre is a mean and needn't be a level. Weight in a distant band can pull a mark far out, and the centre too.", "The shares of the highest filled and the lowest empty state are means over any states that are degenerate with them. Those within 0.3 eV can differ, since a flatter band nearby can outweigh that state.", "The rest of the states lies in shells that aren't named, such as most elements' outer s, or in no orbital, as between the atoms.", "The remaining notes are on the crystal's structure and ground state.", "In a crystal of molecules, the gap in r²SCAN+rVV10 was typically 35 to 45% narrower than by G₀W₀ in our tests."], "caution": "Some of these results are doubtful; see the notes after them.", "values": {"filled_shells": {"C 2p": {"electrons_per_atom": 2.6, "centre_eV": -5.1, "lower_mark_eV": -9.9, "upper_mark_eV": -1.0}, "H 1s": {"electrons_per_atom": 0.5, "centre_eV": -6.78, "lower_mark_eV": -10.6, "upper_mark_eV": -3.4}, "O 2p": {"electrons_per_atom": 4.8, "centre_eV": -3.96, "lower_mark_eV": -8.2, "upper_mark_eV": -1.3}, "N 2p": {"electrons_per_atom": 3.6, "centre_eV": -6.52, "lower_mark_eV": -11.2, "upper_mark_eV": -2.1}}, "shares_within_0.3_eV_of_the_valence_band_top_percent": {"C 2p": 84, "N 2p": 14, "O 2p": 1, "the rest": 1}, "shares_within_0.3_eV_of_the_conduction_band_bottom_percent": {"C 2p": 79, "O 2p": 17, "H 1s": 1, "the rest": 4}, "shares_of_the_highest_filled_state_percent": {"C 2p": 87, "N 2p": 12, "O 2p": 1, "the rest": 1}, "shares_of_the_lowest_empty_state_percent": {"C 2p": 77, "O 2p": 17, "H 1s": 1, "the rest": 5}}, "structure": {"cell": {"a": 3.649, "b": 9.954, "c": 11.194, "alpha": 86.25, "beta": 80.11, "gamma": 83.62}, "sites": [["C", "1a", 0, 0, 0], ["C", "1a", 0.0289, 0.1307, 0.3995], ["C", "1a", 0.0626, 0.9299, 0.1076], ["C", "1a", 0.1498, 0.9443, 0.8892], ["C", "1a", 0.2667, 0.8027, 0.1046], ["C", "1a", 0.331, 0.5008, 0.5536], ["C", "1a", 0.3546, 0.7335, 0.221], ["C", "1a", 0.3522, 0.8171, 0.8856], ["C", "1a", 0.4053, 0.7455, 0.9937], ["C", "1a", 0.5282, 0.7615, 0.7672], ["C", "1a", 0.6156, 0.2947, 0.572], ["C", "1a", 0.6767, 0.3385, 0.4491], ["C", "1a", 0.7548, 0.1669, 0.611], ["C", "1a", 0.7872, 0.1363, 0.9997], ["C", "1a", 0.8866, 0.2577, 0.3603], ["C", "1a", 0.9619, 0.086, 0.5221], ["H", "1a", 0.0804, -0.0137, 0.5487], ["H", "1a", 0.112, 1.0013, 0.8057], ["H", "1a", 0.2002, 0.0641, 0.3346], ["H", "1a", 0.1584, 0.5935, 0.5768], ["H", "1a", 0.198, 0.4351, 0.0175], ["H", "1a", 0.2993, 0.4043, 0.7259], ["H", "1a", 0.3288, 0.487, 0.1346], ["H", "1a", 0.4761, 0.5278, 0.363], ["H", "1a", 0.5687, 0.6476, 0.9914], ["H", "1a", 0.5061, 0.2747, 0.1003], ["H", "1a", 0.6016, 0.8016, 0.5927], ["H", "1a", 0.595, 0.765, 0.4132], ["H", "1a", 0.7044, 0.1341, 0.7061], ["H", "1a", 0.8951, 0.3644, 0.8866], ["H", "1a", 0.895, 0.5191, 0.8456], ["H", "1a", 0.9373, 0.2928, 0.2659], ["H", "1a", 0.9961, 0.7816, 0.4267], ["H", "1a", 0.9537, 0.9739, 0.194], ["O", "1a", 0.0521, 0.4397, 0.8713], ["O", "1a", 0.3445, 0.8098, 0.308], ["O", "1a", 0.2678, 0.4077, 0.0968], ["O", "1a", 0.438, 0.6074, 0.2256], ["O", "1a", 0.4603, 0.8403, 0.6736], ["O", "1a", 0.6478, 0.1796, 0.1076], ["O", "1a", 0.7263, 0.6531, 0.7577], ["O", "1a", 0.7684, 0.7484, 0.4736], ["O", "1a", 0.7499, 0.2015, 0.9044], ["N", "1a", 0.4009, 0.4002, 0.6336], ["N", "1a", 0.492, 0.4674, 0.4424]], "relaxed_in": "r²SCAN+rVV10", "starting_structure": "a measured one from the Crystallography Open Database"}, "ground_state": {"method": "r²SCAN+rVV10", "program": "our DFT code", "energy_above_hull_meV_per_atom": 142, "magnetic_order": "none"}, "notes_on_the_results": {"notes": ["What a shell has below the lowest energy that is counted, as in the 2s bands of N, O and F, is left out, so its count can be short. That limit may run through a band here, so the marks and centres of H 1s and N 2p may depend on it.", "The remaining notes are on the crystal's structure and ground state.", "Its volume ends 8% smaller than in the measured structure from which it began. The calculation leaves out thermal and zero-point expansion."]}, "run_times": {"this_property": ["Our DFT code, r²SCAN+rVV10 single point with density of states (45 atoms, 63 k-points, 480-point k-mesh for the density of states): 3.3 min on 16 vCPUs (AMD EPYC)."]}}